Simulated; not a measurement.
{"formula": "ZrSi2O6", "space_group": "C2/c", "property": "point defect", "of": {"defect": "O vacancy", "site": ["O", "8f", 0.1442, 0.4998, 0.9595]}, "method": {"name": "HSE06 supercell at one k-point, with the atoms held where r²SCAN left them after a search in PBEsol, and corrected for its size", "program": "VASP 6.6.1, with our DFT code for the band gap and the permittivities, and pydefect 0.10.1 for the correction", "known_error": "Seven anion vacancies' levels were 0.5 eV from measured ones on average."}, "notes": ["A charge more negative than −2 would be unusual for this defect, and isn't counted.", "Only the nearest neighbours are listed, so longer bonds may be left out.", "The remaining notes are on the crystal's structure and ground state.", "The gap in r²SCAN is typically 20 to 30% too narrow, by our tests."], "caution": "Some of these results are doubtful; see the notes after them.", "structure": {"cell": {"a": 9.901, "b": 9.202, "c": 5.373, "beta": 109.2}, "sites": [["Zr", "4e", 0, 0.1175, 0.25], ["Si", "8f", 0.2011, 0.4208, 0.2432], ["O", "8f", 0.1228, 0.0643, 0.6418], ["O", "8f", 0.1447, 0.2553, 0.2124], ["O", "8f", 0.1442, 0.4998, 0.9595]], "relaxed_in": "r²SCAN", "starting_structure": "a calculated one from the Alexandria database"}, "values": {"host_band_gap_eV": 6.79, "stable_charges": [2, 0, -1], "further_charges_may_be_stable": true, "transition_levels": [{"charges": "+2/0", "above_valence_band_eV": 3.9, "below_conduction_band_eV": 2.88}, {"charges": "0/-1", "above_valence_band_eV": 6.33, "below_conduction_band_eV": 0.46}]}, "ground_state": {"method": "r²SCAN", "program": "our DFT code", "energy_above_hull_meV_per_atom": 58, "magnetic_order": "none"}, "notes_on_the_results": {"notes": ["Charges from +2 to −4 were calculated, in a supercell of 72 atoms whose images lie 9.9 Å apart. There, at one mean-value k-point, away from Γ, VASP relaxed 22 defect structures with PBEsol, and then, with r²SCAN, the best at each charge that the defect held. A relaxation stops, often at its first step in the second functional, once it is predicted to gain under 4 meV more in the first or 8 meV in the second, and that gain is counted. One that runs out of steps may have up to 50 meV left. The size correction (after Kumagai and Oba) uses a static permittivity of 6.6 to 8.1 by axis. Of three sites it is on the one that is lowest at a charge of +2, by 0.72 and 1.21 eV in PBEsol. Its other charges were started only there, and on another site its levels may differ.", "VASP then ran HSE06 on seven of the defect's structures and on the perfect cell, with the atoms held. Those are the states that were stable in r²SCAN or might become so, and the hybrid hasn't tested any other charge. The valence-band top is the perfect cell's highest level, moved by r²SCAN's step from its k-point to the true top, and the gap of 6.8 eV is HSE06's by our DFT code.", "The study in r²SCAN has these doubts. At a charge of −3, but for the move of the conduction-band bottom to HSE06's, electrons are bound hardly more deeply than in the perfect crystal, if at all, and may lie on the host. So that charge isn't counted. Whether a charge more negative than −1 is stable isn't known, since that turns on an energy that this method can't give. The hybrid ran only on its structures, so a level beside a charge of −3 isn't settled here either.", "As the Fermi level rises through the gap, the defect's charge seems to go from +2 to 0, then −1, then −3. (+2/0) lies 3.90 eV above the valence-band top and 2.88 eV below the conduction-band bottom. It takes more than one electron at once (negative U), and there the charge +1 lies 1.17 eV higher. (0/−1) lies 6.33 eV above the valence-band top and 0.46 eV below the conduction-band bottom. (−1/−3) isn't settled: at a charge of −2, a further hole may well be held like the one before it, but this method can't show by how much. Whatever that state's energy, the charges −1 and −3 cross 6.69 eV above the valence-band top and 0.10 eV below the conduction-band bottom. The charge of −1 may not be stable at all, since the state at a charge of −2 may lie lower.", "Counting from the valence-band top, the study from r²SCAN's energies, in the same gap, has (+2/0) at 3.84 eV; (0/−1) at 6.25 eV; (−1/−3) unsettled at 6.62 eV. Not all of that study's levels are settled.", "At a charge of +2, one Si atom nearby moves 1.3 Å away from the site, and then has 4 O at 1.59 to 1.76 Å, while one other Si atom moves 0.9 Å away from the site. At a charge of 0, its 2 nearest Si (at first 1.62 Å away) move about 0.25 Å inwards. At a charge of −1, with one unpaired electron and 89% of the atoms' spin on two Zr, its 2 nearest Si (at first 1.62 Å away) move about 0.25 Å inwards. At a charge of −3, with one unpaired electron and 89% of the atoms' spin on two Zr, its 2 nearest Si (at first 1.62 Å away) move about 0.25 Å inwards.", "At a charge of −3 the defect has more electrons than its kind usually holds. The extra electrons may be trapped on the host's atoms beside it, and no run shows whether they would be lower if trapped far away.", "In the study in r²SCAN, the last electron at a charge of −1 is bound hardly more deeply, if at all, than one that traps itself in the perfect crystal, which gains 0.96 eV with its self-interaction avoided. So it may belong or pass to the host, and that charge may not be stable. HSE06 often makes so wide a gap too narrow, by a few tenths of an eV or, in the widest, by over 2 eV, so levels may lie further from one edge or both than is given, and one just inside the true gap may be missed."]}, "run_times": {"this_property": ["Our DFT code, r²SCAN single point (18 atoms, 45 k-points): 8 s on 4 vCPUs (Intel Xeon 6975P-C).", "Our DFT code, HSE06 single point with band energies (18 atoms, 24 k-points, bands at 3 k-points): 52 s on 16 vCPUs (Intel Xeon).", "Our DFT code, r²SCAN single point with band energies (18 atoms, 90 k-points, bands at 4 k-points): 53 s on 4 vCPUs (AMD EPYC 7R43).", "Our DFT code, r²SCAN DFPT Γ-point phonons, permittivity and Born charges with their ground state (18 atoms, 45 k-points, further k-points of its own for the field's response): 26 s on 16 vCPUs (AMD EPYC).", "pydefect, finite-size charge corrections, 35 runs: 1 to 3 s each on 4 vCPUs, summing to 66 s.", "Its runs, timed or not, include those on the perfect crystal, and the semilocal search for the defect's structures."]}}